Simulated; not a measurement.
{"formula": "EuPd2Si2", "space_group": "I4/mmm", "property": "a calculation that gave no result", "of": "relaxed structure and ground state", "method": {"name": "optB88-vdW", "program": "VASP 6.6.1", "in_general": "The crystal is relaxed with density functional theory in VASP, a plane-wave PAW code, using optB88-vdW, a nonlocal van der Waals functional, with spin. DFT starts from a learned potential's guess (PET-MAD or PET-OMat) where that lies near the starting structure, and from the starting structure too where the guess goes far. A few collinear magnetic orders are tried wherever a moment survives, and the relaxation keeps the starting symmetry unless such an order lowers it. All this is at 0 K, for perfectly ordered crystals, without zero-point energy, spin–orbit coupling or a Hubbard U. VASP gives the energies, forces and stresses, and our own optimiser moves the atoms and the cell, with the stress corrected for the finite cutoff."}, "notes": ["Its times may leave out other runs that it had begun."], "structure": {"relaxed_in": null, "starting_structure": "a calculated one from the Materials Project", "before_relaxation": {"space_group": "I4/mmm", "cell": {"a": 4.237, "c": 9.953}, "sites": [["Eu", "2a", 0, 0, 0], ["Pd", "4d", 0, 0.5, 0.25], ["Si", "4e", 0, 0, 0.3785]]}}, "notes_on_the_results": {"notes": ["The electrons did not reach self-consistency."]}, "run_times": {"this_calculation": ["VASP, optB88-vdW single point, 7 runs (spin-polarised): from 47 s (5 atoms, 256 k-points, light settings) to 6.1 min (10 atoms, 256 k-points) on 16 vCPUs, summing to 18 min.", "The learned potential PET-OMat, finite-difference Hessian to precondition DFT's relaxation, 3 runs: from 9 s to 10 s (both of those: 5 atoms) on 4 vCPUs (AMD EPYC), summing to 28 s.", "VASP, optB88-vdW relaxation, 3 runs (spin-polarised): from 3.0 min (5 atoms, 200 k-points, 3 steps) to 23 min (10 atoms, 256 k-points, 7 steps) on 16 vCPUs, summing to 32 min.", "VASP, optB88-vdW single point with band energies, with its SCF unconverged, 2 runs (10 atoms, 256 k-points, spin-polarised): 21 to 33 min each on 16 vCPUs (AMD EPYC).", "VASP, check of an input that wasn't run, unfinished: 2 s on 16 vCPUs (AMD EPYC).", "Together these used 28 vCPU-hours."]}}